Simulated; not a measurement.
{"property": "adsorption energy", "adsorbate": "SF4", "adsorbate_name": "sulfur tetrafluoride", "adsorbate_formula": "F4S", "surface": "bare monoclinic HfO₂(-111)", "series": ["Adsorption of fluorinating gases on bare monoclinic HfO₂(-111), changing the gas", "Adsorption of compounds of S on bare monoclinic HfO₂(-111), changing the ligands", "Adsorption of the compounds MF4 on bare monoclinic HfO₂(-111), changing the central atom M", "Adsorption of SF4 on bare oxides, changing the oxide", "Adsorption of SF4 on monoclinic HfO₂(-111), changing how the surface is ended"], "definition": "The energy of the slab with one adsorbate, less those of the relaxed clean slab and the free adsorbate, so that a negative one means binding. It has no zero-point, thermal or spin–orbit term.", "method": "Plane-wave PAW DFT, with a dipole correction and Gaussian smearing of 0.01 eV, extrapolated to none. r²SCAN+rVV10 relaxed the slabs at a cutoff of 570 eV with the Γ point. rev-vdW-DF2, RPBE-D3, HSE06-D3 and ωB97M-V are self-consistent single points on those structures, at 510 eV (570 for ωB97M-V). D3 is the dftd3 library's, with zero damping for RPBE and Becke–Johnson damping for HSE06. The free adsorbate is in a box, at Γ. The DFT code's cutoffs are the middle of a smooth edge, and its single points have its search for lower electronic states. The slab's runs have no spin, and that with the adsorbate was tested for a magnetic state.", "slab": "The slab was cut from the bulk crystal, with 3 trilayers, of which the lowest is held. Its back is bare and relaxed. Its cell has 72 O and 36 Hf, and one adsorbate on one side, which is 0.76 per nm².", "search": "The learned potential PET-MAD with D3 and another learned potential proposed poses from 208 starts and 48 further moves. DFT took a few steps in 21 trials, and went on to relax 6. The search was for the whole molecule, and didn't look for its reactions, whose products may lie much lower. Starts were put in contact, so a barrier may lie between the gas and a structure here.", "known_errors": "Against 25 measured energies of small molecules on bare MgO, TiO₂ and ZnO, r²SCAN+rVV10 passed our check. It missed them by 0.12 eV on average (20% of their mean), always binding too strongly, and changes between like cases by 0.08 eV (23%). The other methods' errors in the energies were 9% in rev-vdW-DF2, 17% in RPBE-D3, 24% in HSE06-D3 and 19% in ωB97M-V. None of those adsorbates had F or S, so this case counts as unchecked. In 76 adsorptions of molecules on silicon and, less often, its oxide and nitride, mostly weak ones, the mean differences from our values corrected to CCSD(T) were 8% (0.05 eV) for r²SCAN+rVV10, 10% for rev-vdW-DF2, 12% for ωB97M-V, 15% for RPBE-D3 and 17% for HSE06-D3. In 70 random cases, two searches that were at least as thorough as this one differed by over 0.05 eV in five (by up to 1.2 eV, or about 50%), and in a sixth only one of them found a minimum with the molecule whole. So a lower structure is missed in a few per cent or more. In 25 cases, 1.3 to 2 times the area moved the energy by 0.02 eV on average (1%), and 0.19 at most. In 27 cases on nine crystalline faces, a slab half as thick again moved it by 0.01 eV on average (1%) and 0.08 at most, but on rutile TiO₂(110) the thickness moved it by up to 0.3 eV (12%).", "adsorption_energy_eV": {"r²SCAN+rVV10": -0.99, "rev-vdW-DF2": -0.81, "RPBE-D3": -0.53, "HSE06-D3": -0.8, "ωB97M-V": -0.91}, "agreement": "The 5 functionals agree on the sign. They span 0.46 eV, or 46% of r²SCAN+rVV10's value.", "lower_product_from_another_start": {"about": "So in r²SCAN+rVV10 the whole adsorbate is at best metastable. The barrier to this wasn't calculated and may be high, and other products may lie lower.", "binding": "It is split into F3S (bonded to the surface's Hf and O) and F (bonded to the surface's Hf). Within the adsorbate 1 S–F bond opened. Within the slab 1 Hf–O bond opened.", "energy_from_the_same_zero_eV": {"r²SCAN+rVV10": -3.08, "rev-vdW-DF2": -2.61, "RPBE-D3": -2.17, "HSE06-D3": -2.86, "ωB97M-V": -2.91}}, "log10_of_the_desorption_rate_per_s": {"about": "Only an estimate, which takes the binding energy for the barrier. Its prefactor of 1e16 per second is assumed, and could be off by two or three powers of ten. Each 0.1 eV of error in the energy is about another, and r²SCAN+rVV10 mostly binds too strongly, so the true rate is probably higher, and may lie outside the range. A reaction may come first.", "150 °C": {"r²SCAN+rVV10": 4, "range_over_the_functionals": [4, 10]}, "300 °C": {"r²SCAN+rVV10": 7, "range_over_the_functionals": [7, 11]}}, "in_r²SCAN+rVV10": {"geometry": {"about": "A bond here is a distance within 0.4 Å of the sum of two covalent radii, or 0.3 Å with H.", "binding": "1 of its F is bonded to 1 Hf of the surface.", "bonds_to_the_surface": {"adsorbate F (which had bonds to 1 S) to surface Hf (which had bonds to 6 O)": {"ang": [2.16], "bond_index_ICOBI": [0.36]}}, "height_of_its_lowest_F_over_the_outermost_O_ang": 1.11, "its_most_changed_bonds_free_and_adsorbed_ang": {"S–F": [[1.662, 1.95], [1.663, 1.602], [1.562, 1.579], [1.562, 1.565]]}, "largest_move_in_the_slab_but_for_H_ang": {"O": 0.2}, "shortest_distance_to_its_periodic_images_ang": 8.86}, "parts_of_the_energy_eV": {"straining_the_slab": 0.31, "straining_the_adsorbate": 0.56, "joining_the_two_in_those_shapes": -1.86}, "rVV10's_term_within_the_whole_eV": -0.32, "bader_charges_e": {"net_on_the_adsorbate's_atoms": -0.09, "at_its_closest_bonds_before_and_after": {"adsorbate F (which had bonds to 1 S)": [-0.66, -0.67], "surface Hf (which had bonds to 6 O)": [2.69, 2.75]}}, "dipole_of_the_free_adsorbate_debye": 0.59, "shift_of_the_vacuum_level_on_adsorption_eV": -0.18, "vibrations": {"about": "Harmonic and unscaled. The slab is fixed. Modes against the surface are rough, and those under 100 cm⁻¹ aren't listed.", "free_per_cm": [860, 828, 718, 537, 518, 509, 451, 339, 217], "adsorbed_per_cm": [807, 774, 718, 512, 457, 404, 353, 329, 279, 176, 157, 102], "change_of_zero_point_energy_on_adsorption_eV": 0.02}, "structure": {"about": "In Å, from the slab's nearest atom, with z along the outward normal.", "cell_ang": [[11.87, 0.0, 0.0], [-4.945, 11.033, 0.0], [0.0, 0.0, 30.0]], "adsorbate": ["S 2.02 0.87 2.58", "F 1.55 0.78 4.07", "F 2.58 -0.61 2.52", "F 3.48 1.38 3.00", "F 0.33 0.02 2.13"], "nearest_atoms_of_the_slab": ["Hf 0.00 0.00 0.00", "O 2.11 0.59 0.09", "O -1.19 -1.58 0.56", "O 2.19 3.12 1.02", "O -0.57 2.16 0.49", "O 1.25 -1.74 -0.03", "O 5.10 2.18 0.57", "Hf 3.18 -1.19 -0.42", "O 5.04 -1.59 0.46", "Hf 3.27 2.28 -0.43", "O -1.98 0.49 -0.86"]}}, "orbital_levels_from_the_vacuum_eV": {"about": "A thin slab's edges differ from a thick crystal's, and may be those of either face. An empty level within 1.2 eV of the vacuum is left out.", "r²SCAN+rVV10": {"clean_slab_over_the_whole_zone": {"highest_filled": -6.84, "lowest_empty": -2.36}, "free_adsorbate": {"highest_filled": -8.72, "lowest_empty": -3.04}, "clean_slab_on_the_mesh": {"highest_filled": -6.86, "lowest_empty": -2.3}, "with_the_adsorbate_on_the_mesh": {"highest_filled": -6.68, "lowest_empty": -3.35, "shares_of_those_on_the_adsorbate": [0.0, 0.87]}}, "HSE06": {"clean_slab_over_the_whole_zone": {"highest_filled": -7.52, "lowest_empty": -1.91}, "free_adsorbate": {"highest_filled": -9.65, "lowest_empty": -2.61}, "with_the_adsorbate_on_the_mesh": {"highest_filled": -7.37, "lowest_empty": -2.9, "shares_of_those_on_the_adsorbate": [0.0, 0.87]}}}, "runs_below": "They are those on the slab with its adsorbate, and any that ran out of memory. The references' had like inputs, and are left out with their warnings. The first steps were stopped after six on purpose, which the DFT code can call a failure.", "run_times": ["relaxations with a learned potential, and not DFT (113 atoms): 29 s on one shared H100.", "search for poses with the learned potential PET-MAD-S 1.6.0 and D3 (113 atoms): 1,346 s on 16 vCPUs (AMD EPYC).", "r²SCAN+rVV10 first steps from several poses in the DFT code, 6 runs (113 atoms): 275 to 1,736 s each on 8 vCPUs (AMD EPYC, Intel Xeon).", "r²SCAN+rVV10 relaxation, 6 runs (113 atoms): 206 to 1,218 s each on 8 vCPUs (AMD EPYC, Intel Xeon).", "r²SCAN+rVV10 forces at displaced structures, for vibrations, in the DFT code (113 atoms): 3,506 s on 8 vCPUs (Intel Xeon).", "r²SCAN+rVV10 single point, 2 runs (113 atoms): 448 to 483 s each on 8 vCPUs (Intel Xeon).", "rev-vdW-DF2 and RPBE single points, 2 runs (113 atoms): 58 to 68 s each on 8 vCPUs (AMD EPYC, Intel Xeon).", "HSE06 single point, 2 runs (113 atoms): 1,312 to 1,421 s each on 8 vCPUs (Intel Xeon).", "run in the DFT code that needed more memory, 2 runs: 2,653 to 2,757 s each on 8 vCPUs (Intel Xeon).", "ωB97M-V single point, 2 runs (113 atoms): 1,591 to 1,913 s each on 16 vCPUs (AMD EPYC)."]}